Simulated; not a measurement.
{"reaction": "[Ru(C₃H₄N₂)(H₂O)₅]³⁺ + e⁻ ⇌ [Ru(C₃H₄N₂)(H₂O)₅]²⁺", "what": "Reduction of Ru(III) with 1 × imidazole, at a net charge of +3, to Ru(II), with no proton", "ligand": {"name": "imidazole", "as_a_neutral_molecule": "C₃H₄N₂", "SMILES_without_its_movable_protons,_and_with_its_donors_numbered": "c1c[n-:1]c[n:2]1"}, "about": "An equilibrium in water at 25 °C and infinite dilution, of the sort that decides what wet etches, cleans and polishes dissolve and keep in solution. A complex here has one central atom, and is given in its lowest form found, with whatever number of bound waters that has. Ions and ligands are crossed to fill series, so many of these species would really precipitate, polymerise or react further, or form too slowly to be seen, and none of that is considered.", "series": ["Reduction of M(III) with 1 × imidazole, at a net charge of +3, to M(II), with no proton", "Reduction of Ru(III) with 1 × L, at a net charge of +3, to Ru(II), with no proton", "Reduction of Ru(III) with n × imidazole, at a net charge of +3, to Ru(II), with no proton", "Reduction of Ru(III) with 1 × imidazole, at a net charge of q, to Ru(II), with no proton"], "method": {"solvent": "There are two models of the water, both inside a continuum. The fuller one gives each solute 12 explicit outer waters, beyond any that are bound to its centre. The other has no outer waters. The continuum has no hydrogen bonds, and hydrates small or highly charged ions too weakly, so without outer waters a reaction that neutralises charge is often too favourable by many powers of ten.", "structures": "The learned potential OrbMol-v2, with a cheap continuum and corrections from DFT, searched the number of bound waters, the donors, the protons' places, the shape and the conformation. The lowest forms were then relaxed in B3LYP-D4 by PySCF, in C-PCM water with SMD's radii, with def2-SVP on H to F, def2-TZVP on heavier atoms (less the main groups' f functions), and diffuse functions on N, chalcogens and halogens. They were ranked by their free energy in ωB97M-V, the main method, less 8 kJ/mol for each bound water, which is our estimate of its gain from outer waters. The lowest was given outer waters, as were any close second and any likely form with one or two more bound waters, which may last only among outer ones. The lowest of those was then taken, by that method and the potential's vibrations, or by DFT's own where those were in doubt. It's used in every method. The model with no outer waters uses the form from which that cluster was begun, which needn't be its own lowest. Except under its clusters, a species is described below as it is with no outer waters.", "outer_waters": "The learned potential searched about 250 arrangements of the outer waters on that form, and B3LYP-D4 relaxed the whole of the likeliest cluster in which the solute keeps its protons and ligands. Its vibrations are from one-sided differences of DFT's forces, less the potential's estimate of their anharmonic error. A solute X has the chemical potential of X(H₂O)₁₂, less that of (H₂O)₁₂ at a twelfth of the liquid's concentration. One minimum so stands for the liquid's many arrangements. Bound waters may come off as it relaxes, which leaves more than 12 outer ones, and those further ones are subtracted at water's own chemical potential. The solute's conformation isn't searched again among the waters, so it may keep an inner hydrogen bond that they would really open. A free ligand, or an ion with only water's ligands, usually has the mean of two or three independent searches. Any CCSD(T) value with outer waters is ωB97M-V's, plus what CCSD(T) changes in the reaction without them, in which each proton is for this counted as H₃O⁺ less H₂O. There is none if a species has another form among the waters.", "free_energies": "All methods share the terms for nuclear motion: a rigid rotor with B3LYP-D4's unscaled harmonic vibrations, from differences of its forces, with Grimme's free-rotor entropy for modes under about 100 cm⁻¹. Small imaginary wavenumbers, which waters' nearly free turns often give, count as real. The terms include the spin's multiplicity and the symmetry number, which for a complex and its clusters is that of its donors on the nearest ideal polyhedron, halved if it's chiral and its ligand isn't. A linear complex has the whole molecule's, if that is larger. Other forms, conformers and orbital degeneracy aren't counted. Solutes are at 1 mol/L, and water is the pure liquid.", "energies": "Final energies are single points by PySCF, in the def2-TZVPD basis with density fitting, in SMD's continuum of water at 25 °C, with SMD18's radii for Br and I and at least 2 Å for each metal. Elements past Kr have def2's scalar-relativistic core potentials, and there is no other relativity, no spin–orbit coupling and no counterpoise correction. The second continuum is C-PCM, with 1.2 times the van der Waals radii (1.32 Å for H, and at least 2.4 Å for metals) and no surface tensions. The values in a vacuum are on the same structures. There most ions with two or more negative charges don't bind their last electrons, which only the basis holds in. Open shells are unrestricted. Several fillings of the centre's open shell were tried where its levels lie close. ", "water": "With outer waters, a water molecule's chemical potential is the step from (H₂O)₁₂ to (H₂O)₁₃, by the means of about 16 searches of each. Without them, it's that of one molecule in the continuum, at 55.34 mol/L.", "protons": "With outer waters, the proton's chemical potential is calculated, as the step from (H₂O)₁₂ to H⁺(H₂O)₁₂. Without them it isn't calculated: its hydration free energy is −1112.5 kJ/mol, which Tissandier and colleagues derived from measurements (as given by Kelly, Cramer and Truhlar, J. Phys. Chem. B 111, 408).", "electrons": "The electron is at the standard hydrogen electrode, with H₂ gas at 1 bar calculated in the same method.", "properties": "Charges, spins and Wiberg's bond orders are of ωB97M-V's orbitals in SMD, in intrinsic atomic orbitals that are built on the free atoms' Hartree–Fock orbitals. The frontier levels are that calculation's too, where the lowest empty one is often a diffuse state, and the dipole is about the centre of mass.", "tests": "Of 464 species that were searched again with twice the starts, 13 came out over 14 kJ/mol lower with outer waters, which is 2.5 powers of ten in a constant, and 13 as much higher. The largest fall was 25 kJ/mol. Of 925 searches of outer waters on ions that had several, 1 ended over 25 kJ/mol above their middle one, or the lower of two. Such a stray is left out, but wouldn't be noticed in a complex with a ligand, which nearly always has only one. In 189 reactions with no outer waters, ωB97M-V/def2-QZVPPD was 2.9 kJ/mol from the main method on average (4.2% of their free energies' mean size). In 189 reactions with no outer waters, ωB97M-V by Psi4 was 0.9 kJ/mol from the main method on average (1.3% of their free energies' mean size).", "runs": "The runs below include those on rival forms, whose warnings needn't apply to the forms that are used."}, "results": [{"model": "with 12 outer waters", "equation": "[Ru(C₃H₄N₂)(H₂O)₅]³⁺ + e⁻ ⇌ [Ru(C₃H₄N₂)(H₂O)₅]²⁺", "known_error": "Against 76 potentials that were measured, or follow from measured constants, ωB97M-V's values with 12 outer waters were 0.20 V off on average (34% of their mean size), with a mean error of +0.12. The other methods' average misses were: PBE0-D3(BJ) 0.19, r²SCAN-D4 0.31, CCSD(T) 0.08 (on 12). Between like-charged cases that differ only in the ion or the ligand, the 104 changes were off by 35% of their measured mean size, and 96% of the 83 of 0.2 V or more had the right sign. Within one oxidation state, the 46 changes were off by 14% of their measured mean size, and 100% of the 35 of 0.2 V or more had the right sign. The check of ωB97M-V, whose marks were 0.3 V, 50% and 85%, was passed. For the 11 with this case's charges, the mean error was +0.10, with a standard deviation of 0.11. For the 5 with this ion, the mean error was +0.05, with a standard deviation of 0.07. For the 2 with this ligand, the mean error was −0.08.", "scatter": "Independent searches of one solute's outer waters scatter by about 6 kJ/mol, which here is a standard deviation of about 0.08 in the value.", "standard potential against the hydrogen electrode, in V": {"ωB97M-V": 0.41, "PBE0-D3(BJ)": 0.31, "r²SCAN-D4": -0.04}, "agreement": "The 3 methods differ in sign, and span 0.45, or 110% of ωB97M-V's value. They share the structures and the model of the water, whose errors aren't in that spread."}, {"model": "with no outer waters", "equation": "[Ru(C₃H₄N₂)(H₂O)₅]³⁺ + e⁻ ⇌ [Ru(C₃H₄N₂)(H₂O)₅]²⁺", "known_error": "Against 76 potentials that were measured, or follow from measured constants, ωB97M-V's values with no outer waters were 0.47 V off on average (83% of their mean size), with a mean error of +0.43. The other methods' average misses were: PBE0-D3(BJ) 0.36, r²SCAN-D4 0.27, LC-ωPBE-D3(BJ) 0.44, CCSD(T) 0.29 (on 12). Between like-charged cases that differ only in the ion or the ligand, the 104 changes were off by 29% of their measured mean size, and 99% of the 83 of 0.2 V or more had the right sign. Within one oxidation state, the 46 changes were off by 18% of their measured mean size, and 100% of the 35 of 0.2 V or more had the right sign. The check of ωB97M-V, whose marks were 0.3 V, 50% and 85%, was missed. For the 11 with this case's charges, the mean error was +0.71, with a standard deviation of 0.29. For the 5 with this ion, the mean error was +0.47, with a standard deviation of 0.24. For the 2 with this ligand, the mean error was +0.56.", "standard potential against the hydrogen electrode, in V": {"ωB97M-V": 0.97, "PBE0-D3(BJ)": 0.67, "r²SCAN-D4": 0.42, "LC-ωPBE-D3(BJ)": 0.67}, "agreement": "The 4 methods agree in sign, and span 0.55, or 57% of ωB97M-V's value. They share the structures and the model of the water, whose errors aren't in that spread.", "in_another_continuum": {"ωB97M-V in C-PCM": 1.5}}], "free_energy's_parts_kJ_per_mol, with H₂ as the reductant": {"ωB97M-V energy in a vacuum": 71.2, "ωB97M-V SMD solvation": 976.9, "the protons' cited hydration": -1112.5, "B3LYP-D4 nuclear motion, with spin and symmetry": -29.0, "total with no outer waters": -93.5, "ωB97M-V change to the model with outer waters": 54.2, "total with 12 outer waters": -39.3}, "species": [{"species": "[Ru(C₃H₄N₂)(H₂O)₅]³⁺", "spin": "doublet", "spins_tried": ["doublet"], "ωB97M-V_⟨S²⟩": 0.753, "coordination_number": 6, "shape": "octahedral", "opposite_each_other": ["H₂O and H₂O", "H₂O and H₂O", "H₂O and ring N of C₃H₄N₂"], "bonds_to_the_centre": [{"donor": "ring N of C₃H₄N₂", "B3LYP-D4_lengths_Å": [2.0], "ωB97M-V_bond_orders": [0.57]}, {"donor": "H₂O", "B3LYP-D4_lengths_Å": [2.037, 2.039, 2.084, 2.094, 2.095], "ωB97M-V_bond_orders": [0.4, 0.4, 0.32, 0.34, 0.34]}], "ωB97M-V_charges_e": {"Ru": 1.4, "C₃H₄N₂": 0.41, "H₂O, on average": 0.24}, "ωB97M-V_spin_on_the_centre": 0.92, "the_ligands'_movable_protons_are_on": {"ring N": 1}, "most_positive_proton": {"on": "O", "ωB97M-V_charge_e": 0.457, "B3LYP-D4_bond_length_Å": 0.975}, "ωB97M-V_levels_eV": {"highest filled": -9.731, "lowest empty": -1.835}, "ωB97M-V_dipole_D": 9.52, "ωB97M-V_SMD_solvation_energy_kJ_per_mol": -1806.8, "B3LYP-D4_zero_point_energy_kJ_per_mol": 534.5, "symmetry_number": 4, "searched": {"relaxations by the learned potential": 704, "constitutions ranked by DFT": 12, "forms that DFT began to relax": 10}, "B3LYP-D4_harmonic_wavenumbers_cm⁻¹": "39 57 79 119 125 153 174 178 184 194 198 213 216 231 240 248 293 305 376 420 424 438 450 472 511 527 622 630 638 656 698 761 768 786 835 841 875 898 898 925 978 1075 1103 1139 1213 1285 1362 1464 1538 1592 1592 1595 1604 1625 1633 3284 3298 3302 3580 3692 3695 3705 3710 3712 3773 3774 3774 3778 3789", "B3LYP-D4_atoms_Å": "Ru 0.000 0.000 0.000; C 3.987 -0.638 1.084; C 2.997 -0.514 0.150; N 1.806 -0.269 0.818; C 2.073 -0.247 2.130; N 3.378 -0.471 2.312; H 5.052 -0.827 0.988; H 3.048 -0.573 -0.933; H 1.353 -0.084 2.928; O 0.553 -1.147 -1.663; O 0.706 1.640 -0.980; O -0.699 -1.643 0.984; O -0.562 1.157 1.653; O -1.884 0.270 -0.849; H -1.509 1.385 1.681; H -1.352 -1.496 1.692; H 0.782 1.584 -1.950; H -1.940 0.377 -1.815; H 0.879 -2.041 -1.456; H 3.841 -0.509 3.220; H -1.010 -2.392 0.443; H 0.310 2.502 -0.760; H -0.166 -1.274 -2.308; H -2.474 0.935 -0.452; H -0.085 2.003 1.730", "its_clusters_with_outer_waters": [{"hydrogen_bonds_given_to_the_outer_waters": 10, "hydrogen_bonds_taken_from_them": 1, "ωB97M-V_charge_on_them_e": 0.78, "B3LYP-D4_bonds_to_the_centre_Å": {"ring N of C₃H₄N₂": [2.014], "H₂O": [2.034, 2.053, 2.071, 2.097, 2.109]}, "ωB97M-V_chemical_potential_less_that_with_no_outer_waters_kJ_per_mol": -80.5}], "the_first_cluster's_B3LYP-D4_atoms_Å": "Ru 0.000 0.000 0.000; C 3.786 -0.379 1.763; C 2.888 -0.624 0.761; N 1.698 0.010 1.082; C 1.874 0.626 2.254; N 3.122 0.403 2.686; H 4.820 -0.685 1.900; H 3.004 -1.197 -0.154; H 1.131 1.213 2.786; O 0.437 -1.936 -0.714; O 0.990 0.834 -1.570; O -1.018 -0.738 1.623; O -0.464 1.920 0.705; O -1.759 -0.146 -1.084; H -1.371 1.894 1.114; H -1.849 -0.221 1.775; H 1.185 0.336 -2.416; H -1.622 -0.530 -1.983; H -0.050 -2.598 -0.152; H 3.511 0.761 3.558; H -1.209 -1.717 1.547; H 0.652 1.745 -1.787; H 0.052 -2.030 -1.618; H -2.474 0.562 -1.093; H -0.480 2.567 -0.045; O 1.455 -0.352 -3.893; H 2.313 -0.776 -4.046; H 1.330 0.316 -4.611; O -0.168 3.221 -1.633; H 0.297 4.062 -1.756; H -0.992 3.260 -2.187; O -1.009 -5.521 2.469; H -0.889 -6.331 1.948; H -1.793 -5.696 3.014; O 0.775 1.542 -5.726; H 0.912 1.373 -6.673; H 1.125 2.435 -5.573; O -0.833 -1.557 -3.174; H 0.002 -1.248 -3.604; H -1.191 -2.272 -3.721; O -3.425 -2.452 -0.415; H -3.643 -2.842 -1.275; H -2.921 -1.642 -0.628; O -1.202 -3.264 0.942; H -1.171 -4.092 1.482; H -2.066 -3.235 0.467; O -2.858 1.246 1.662; H -3.361 1.418 0.840; H -3.353 1.667 2.406; O -3.664 1.647 -1.031; H -4.501 1.275 -1.348; H -3.348 2.251 -1.753; O -2.452 2.993 -3.032; H -2.844 3.716 -3.544; H -2.235 2.268 -3.684; O -4.117 2.376 3.810; H -4.152 3.345 3.773; H -5.042 2.103 3.925; O -1.775 0.983 -4.687; H -1.620 0.159 -4.192; H -0.903 1.197 -5.086"}, {"species": "[Ru(C₃H₄N₂)(H₂O)₅]²⁺", "spin": "singlet", "spins_tried": ["singlet"], "coordination_number": 6, "shape": "octahedral", "opposite_each_other": ["H₂O and H₂O", "H₂O and H₂O", "H₂O and ring N of C₃H₄N₂"], "bonds_to_the_centre": [{"donor": "ring N of C₃H₄N₂", "B3LYP-D4_lengths_Å": [2.039], "ωB97M-V_bond_orders": [0.47]}, {"donor": "H₂O", "B3LYP-D4_lengths_Å": [2.138, 2.139, 2.141, 2.142, 2.187], "ωB97M-V_bond_orders": [0.29, 0.29, 0.29, 0.29, 0.23]}], "ωB97M-V_charges_e": {"Ru": 0.9, "C₃H₄N₂": 0.26, "H₂O, on average": 0.17}, "the_ligands'_movable_protons_are_on": {"ring N": 1}, "most_positive_proton": {"on": "O", "ωB97M-V_charge_e": 0.435, "B3LYP-D4_bond_length_Å": 0.972}, "ωB97M-V_levels_eV": {"highest filled": -8.126, "lowest empty": 0.404}, "ωB97M-V_dipole_D": 7.03, "ωB97M-V_SMD_solvation_energy_kJ_per_mol": -829.9, "B3LYP-D4_zero_point_energy_kJ_per_mol": 525.6, "symmetry_number": 4, "searched": {"relaxations by the learned potential": 528, "constitutions ranked by DFT": 11, "forms that DFT began to relax": 5}, "B3LYP-D4_harmonic_wavenumbers_cm⁻¹": "41i 53 78 89 94 102 113 128 131 132 138 171 173 175 189 250 259 278 353 376 386 389 396 513 547 556 561 571 596 647 655 678 693 705 715 735 752 833 880 930 966 1076 1098 1138 1193 1278 1373 1460 1532 1579 1589 1594 1598 1603 1608 3268 3287 3291 3600 3729 3732 3733 3734 3740 3800 3800 3802 3804 3811", "B3LYP-D4_atoms_Å": "Ru 0.000 0.000 0.000; C 0.081 -4.055 -1.202; C 0.167 -2.707 -1.448; N -0.014 -2.023 -0.257; C -0.208 -2.939 0.688; N -0.156 -4.176 0.146; H 0.165 -4.918 -1.857; H 0.346 -2.188 -2.386; H -0.380 -2.744 1.744; O -1.797 -0.129 1.150; O 0.046 2.172 0.249; O -1.082 0.245 -1.832; O 1.857 0.181 -1.051; O 1.116 -0.236 1.809; H -0.274 -5.048 0.659; H -2.326 0.686 1.130; H -2.404 -0.832 0.861; H -0.777 2.624 0.001; H 0.224 2.459 1.160; H -1.543 1.098 -1.902; H -1.769 -0.426 -1.981; H 1.953 1.038 -1.500; H 2.004 -0.484 -1.745; H 0.673 0.137 2.590; H 1.989 0.190 1.783", "its_clusters_with_outer_waters": [{"hydrogen_bonds_given_to_the_outer_waters": 11, "hydrogen_bonds_taken_from_them": 3, "ωB97M-V_charge_on_them_e": 0.61, "B3LYP-D4_bonds_to_the_centre_Å": {"ring N of C₃H₄N₂": [2.036], "H₂O": [2.142, 2.152, 2.156, 2.159, 2.214]}, "ωB97M-V_chemical_potential_less_that_with_no_outer_waters_kJ_per_mol": -33.4}], "the_first_cluster's_B3LYP-D4_atoms_Å": "Ru 0.000 0.000 0.000; C 0.979 -3.818 -1.534; C 0.769 -2.466 -1.669; N 0.449 -1.939 -0.429; C 0.476 -2.953 0.433; N 0.790 -4.103 -0.203; H 1.246 -4.582 -2.258; H 0.826 -1.844 -2.557; H 0.270 -2.886 1.498; O -1.623 -0.647 1.257; O -0.477 2.116 0.447; O -1.348 0.089 -1.684; O 1.650 0.641 -1.231; O 1.361 -0.089 1.652; H 0.874 -5.032 0.242; H -2.353 0.020 1.340; H -2.062 -1.493 0.970; H -1.289 2.354 -0.056; H -0.716 2.248 1.400; H -2.042 0.775 -1.523; H -1.812 -0.764 -1.867; H 1.872 1.580 -1.037; H 1.379 0.631 -2.181; H 0.869 -0.103 2.507; H 2.003 0.665 1.711; O 1.874 3.210 -0.276; H 0.935 3.044 -0.014; H 1.903 4.075 -0.710; O -2.412 -2.376 -2.205; H -3.103 -2.489 -2.877; H -1.651 -2.888 -2.525; O 1.048 -6.694 0.966; H 1.590 -6.715 1.770; H 0.205 -7.093 1.233; O -5.846 0.704 2.873; H -5.920 -0.235 3.105; H -5.976 1.172 3.713; O -0.459 -1.798 5.902; H 0.004 -2.639 5.760; H -1.338 -2.057 6.223; O 0.473 0.512 -3.691; H -0.326 0.419 -3.121; H 0.370 1.364 -4.141; O -1.285 2.309 3.025; H -1.059 3.046 3.612; H -0.947 1.485 3.457; O 3.177 1.927 1.746; H 3.161 2.423 2.578; H 2.807 2.541 1.069; O -0.442 -0.180 3.674; H -0.997 -0.571 2.962; H -0.484 -0.781 4.453; O -3.471 1.304 1.632; H -2.893 1.800 2.251; H -4.307 1.097 2.114; O -2.899 2.129 -0.854; H -3.474 2.777 -1.287; H -3.320 1.891 0.010; O -2.883 -2.883 0.460; H -2.758 -2.816 -0.515; H -2.383 -3.671 0.725"}], "run_times": ["a search by a learned potential (OrbMol-v2, with a cheap continuum), with single points by B3LYP-D4 in C-PCM water in PySCF, 4 runs (3 to 25 atoms): 18 to 437 s each on 8 vCPUs (AMD EPYC, Intel Xeon).", "relaxation of the likeliest forms by B3LYP-D4 in C-PCM water, in PySCF, 2 runs (25 atoms): 1,076 to 2,202 s each on 16 vCPUs (AMD EPYC).", "a search by a learned potential (OrbMol-v2, with a cheap continuum), with single points and forces by B3LYP-D4 in C-PCM water in PySCF, 4 runs (25 atoms): 463 to 565 s each on 8 vCPUs (AMD EPYC).", "relaxation of the likeliest forms by B3LYP-D4 in C-PCM water, in PySCF (3 atoms): 17 s on 4 vCPUs (AMD EPYC).", "vibrations by B3LYP-D4 in C-PCM water, in PySCF, 2 runs (2 to 3 atoms): 5 to 7 s each on 4 vCPUs (AMD EPYC).", "def2-TZVPD single points in PySCF, in four functionals in SMD water, and in ωB97M-V also in C-PCM and a vacuum, 10 runs (2 to 25 atoms): 5 to 2,027 s each on 4 vCPUs (AMD EPYC, Intel Xeon).", "vibrations by B3LYP-D4 in C-PCM water, in PySCF, 2 runs (25 atoms): 772 to 810 s each on 16 vCPUs (AMD EPYC).", "a search of outer waters by a learned potential (OrbMol-v2, with a cheap continuum), 2 runs (61 atoms): 651 to 1,172 s each on 32 vCPUs (AMD EPYC, Intel Xeon).", "relaxation with outer waters by B3LYP-D4 in C-PCM water, in PySCF (61 atoms): 2,169 s on 32 vCPUs (AMD EPYC).", "vibrations with outer waters by B3LYP-D4 in C-PCM water, in PySCF, 8 runs (61 atoms): 1,629 to 2,598 s each on 32 vCPUs (AMD EPYC, Intel Xeon).", "def2-TZVPD single points in PySCF, in three functionals in SMD water, 2 runs (61 atoms): 1,460 to 1,833 s each on 32 vCPUs (AMD EPYC, Intel Xeon).", "relaxation of the likeliest forms by B3LYP-D4 in C-PCM water, in PySCF (25 atoms): 808 s on 8 vCPUs (AMD EPYC).", "relaxation with outer waters by B3LYP-D4 in C-PCM water, in PySCF (61 atoms): 887 s on 16 vCPUs (AMD EPYC).", "relaxation by B3LYP-D4 in C-PCM water, in PySCF (2 atoms): 17 s on 4 vCPUs (AMD EPYC)."]}